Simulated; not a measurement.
{"formula": "Cs2PdI6", "space_group": "I4/mmm", "property": "effective masses", "method": {"name": "r²SCAN+rVV10 without spin–orbit coupling or phonons, as the bare bands' conductivity masses, averaged over each edge's carriers at 300 K", "program": "The DFT code and BoltzTraP2 26.3.1"}, "notes": ["A carrier's mass is the harmonic mean over directions.", "The distance to the next band is the least at one k-point, among the states within 0.1 eV of the edge.", "Spin–orbit coupling on its heavy atoms can change the masses markedly.", "Spin–orbit coupling splits a degenerate valence top, and can make the holes' density-of-states mass lighter.", "Coordinates of k are in the reciprocal axes of the conventional cell.", "The remaining notes are on the crystal's structure and ground state.", "A real form can lie above another if it is made at high pressure or temperature. DFT can also misrank two forms, as r²SCAN puts rutile above anatase, and hcp Co above bcc.", "With spin–orbit coupling a gap in r²SCAN+rVV10 is usually too narrow, so it needn't be nearer the real one than the gap without."], "caution": "Some of these results are doubtful; see the notes after them.", "values": {"electron_mass_mₑ": 0.19, "electron_masses_by_direction_mₑ": {"in the ab plane": 0.97, "along c": 0.073}, "electron_density_of_states_mass_mₑ": 0.37, "effective_density_of_conduction_states_at_300_K_per_cm3": 5.6e+18, "conduction_bottom_at": "zone-boundary point k = (0, 0, 1)", "distance_to_the_next_conduction_band_eV": 0.83, "hole_mass_mₑ": 1.2, "hole_masses_by_direction_mₑ": {"in the ab plane": 1.1, "along c": 1.5}, "hole_density_of_states_mass_mₑ": 3.2, "effective_density_of_valence_states_at_300_K_per_cm3": 1.4e+20, "valence_top_at": "Γ", "distance_to_the_next_valence_band_eV": 0.0}, "structure": {"cell": {"a": 8.949, "c": 9.039}, "sites": [["Cs", "4d", 0, 0.5, 0.25], ["Pd", "2a", 0, 0, 0], ["I", "4e", 0, 0, 0.3397], ["I", "8h", 0.2094, 0.2094, 0]], "relaxed_in": "r²SCAN+rVV10", "starting_structure": "a measured one from the Crystallography Open Database"}, "ground_state": {"method": "r²SCAN+rVV10", "program": "dft", "energy_above_hull_meV_per_atom": 16, "magnetic_order": "none"}, "notes_on_the_results": {"notes": ["Two bands meet at the valence top, to within 5 meV.", "The gap of these bands, 0.45 eV, is well under HSE06's with spin–orbit coupling, 0.78, so a light band's mass is probably too light.", "The remaining notes are on the crystal's structure and ground state.", "The crystal lies 16 meV per atom above another structure of this formula, a measured one (COD 4300059) in space group Fm-3m.", "In r²SCAN+rVV10, a gap as narrow as this crystal's is often half the real one, or less."], "on_the_method": {"known_error": "These bands' gap is far from HSE06's, which our tests don't cover, and a light band's mass can then be off by a factor of two or more."}}, "run_times": {"this_property": ["r²SCAN+rVV10 single point with band energies (9 atoms, 4×4×4 k-mesh, bands at 27 k-points): 17 s on 4 vCPUs (AMD EPYC).", "r²SCAN+rVV10 single point with band energies, 5 runs (9 atoms, 4×4×4 k-mesh): from 12 s (bands at 153 k-points) to 65 s (bands at 320 k-points) on 16 vCPUs, summing to 2.1 min.", "BoltzTraP2, band interpolation and Boltzmann transport (9 atoms, 7 bands, 648 irreducible k-points): 16 s on 4 vCPUs (AMD EPYC).", "Together these used 37 vCPU-minutes."]}}